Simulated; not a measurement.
{"formula": "BaMgF4", "space_group": "Cmc2_1", "property": "vacancy", "of": {"defect": "Ba vacancy", "charge": 0}, "method": {"name": "r²SCAN supercell, relaxed in a fixed cell", "program": "dft", "known_error": "In 25 pure metals the vacancy's energy was 0.3 eV from the measured one on average and up to 1.1 eV off, and five vacancies other than O's in compounds with a gap were 0.2 to 1.1 eV too low; no alloy or metallic compound was checked, and of magnetic compounds only two oxides, whose O vacancies were 0.3 and 0.9 eV too high."}, "notes": ["It is in a supercell of 72 atoms that repeats every 11.2 Å.", "In the compound the chemical potential of Ba is at most its element's, and wherever it is lower, the vacancy costs less by as much.", "Only the neutral defect was calculated, though in a crystal with a gap a charged one may cost less.", "The remaining notes are on the crystal's structure and ground state.", "The gap of a halide in r²SCAN is typically 25 to 35% too narrow, by our tests."], "caution": "Some of these results are doubtful; see the notes after them.", "structure": {"cell": {"a": 4.124, "b": 14.477, "c": 5.819}, "sites": [["Ba", "4a", 0, 0.148, 0], ["Mg", "4a", 0, 0.4141, 0.0366], ["F", "4a", 0, 0.079, 0.5453], ["F", "4a", 0, 0.3039, 0.2337], ["F", "4a", 0, 0.333, 0.772], ["F", "4a", 0, 0.4753, 0.3462]], "relaxed_in": "r²SCAN", "starting_structure": "a measured one from the Crystallography Open Database"}, "values": {"formation_energy_with_its_atom_put_in_its_element_eV": 15.04, "the_same_with_no_atom_moved_eV": 15.56, "element_as": "bcc Ba (space group Im-3m)", "change_of_net_moment_muB": 2.0}, "ground_state": {"method": "r²SCAN", "program": "dft", "energy_above_hull_meV_per_atom": 4, "magnetic_order": "none"}, "notes_on_the_results": {"notes": ["Relaxing moves the nearest atoms: 9 F by 0.07 to 0.28 Å outwards.", "The crystal's gap in r²SCAN is 8.00 eV, and the vacancy leaves 2.0 empty states about 0.1 eV above the valence band. Its filled levels lie up to about 0.1 eV above the valence band.", "Many real oxides, nitrides and halides trap a hole on one or two anions beside a cation's vacancy, and a functional without exact exchange tends to spread it. So such a vacancy's empty levels may lie much deeper in the gap, and nothing here shows that it is a shallow acceptor.", "One Ba lies 7.1 Å away, about as far as the supercell reaches, yet its bond to one F, which is 5.2 Å from the defect, goes from 2.99 to 2.86 Å. So the distortion may be that of the defect and its copies together, and a lone one's may differ. A learned potential (PET-OMat) gave DFT its first guess. It also pushed the atoms around this vacancy to look for other minima, and the lowest that it reached in that way led DFT to the same energy as another starting structure. Four further starting structures for DFT had a new bond between two of the vacancy's anions. Those gave no clearly lower form."]}, "run_times": {"this_property": ["The learned potential PET-OMat, relaxations of a supercell with a vacancy (71 atoms, 1 defect position): 62 s on 16 vCPUs (AMD EPYC).", "r²SCAN relaxation in a fixed cell, 13 runs (8 k-points): from 25 s (72 atoms, 5 steps) to 2.0 min (71 atoms, spin-polarised, 7 steps) on 16 vCPUs (AMD EPYC), summing to 15 min.", "r²SCAN single point, 27 runs (71 atoms, spin-polarised): from 34 s to 1.7 min (both of those: 8 k-points) on 16 vCPUs (AMD EPYC), summing to 24 min.", "r²SCAN single point, 2 runs (12 atoms): 9 s (48 k-points) and 18 s (96 k-points) on 4 vCPUs.", "Together these used 11 vCPU-hours.", "Its runs, timed or not, include those on the perfect crystal, but not any shared ones behind its element's energy."]}}